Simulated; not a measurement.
{"formula": "LaYMn2Si2", "space_group": "P4mm", "property": "Bader charges", "method": {"name": "r²SCAN, with Bader's analysis of the density", "program": "our DFT code", "known_error": "In our tests on over 100 crystals, our DFT code's and VASP's mean charges of an element differed by 0.01 e in the median, and by about 0.3 e at most, in perchlorates, where our DFT code's match a calculation with all the electrons."}, "notes": ["Sites are numbered by element in the order of the structure's list, and are given only where an element's atoms differ by 0.05 e or more.", "A Bader charge is not an oxidation state: in a salt it's usually smaller, and in an alloy it also counts how the atoms share the space.", "Our own script averages the atoms' charges, and gives any maximum of the density on a bond between two like atoms of a non-metal or metalloid to those atoms.", "Electrons between the atoms, as in an electride, count as an atom's unless the density has a maximum there.", "The remaining notes are on the crystal's structure and ground state.", "r²SCAN can give a metal moments that are too large, or that the real one lacks, and can choose the wrong order.", "r²SCAN's large moments on Mn made several metals' volumes over 5% too large in our tests."], "values": {"mean_charges_e": {"La": 1.18, "Y": 1.49, "Mn": 0.32, "Si": -1.65}, "charges_of_unlike_sites_e": {"Si1": -1.78, "Si2": -1.53}, "mean_basin_volumes_Å3": {"La": 24.7, "Y": 18.5, "Mn": 14.1, "Si": 26.6}}, "structure": {"cell": {"a": 4.111, "c": 7.377}, "sites": [["La", "1a", 0, 0, 0], ["Y", "1b", 0.5, 0.5, 0.3281], ["Mn", "2c", 0.5, 0, 0.654], ["Si", "1a", 0, 0, 0.4464], ["Si", "1b", 0.5, 0.5, 0.8578]], "relaxed_in": "r²SCAN", "starting_structure": "a calculated one from the Alexandria database"}, "ground_state": {"method": "r²SCAN", "program": "our DFT code", "energy_above_hull_meV_per_atom": 18, "magnetic_order": "antiferromagnetic"}, "run_times": {"this_property": ["Our DFT code, r²SCAN single point with Bader charges (12 atoms, 392 k-points, spin-polarised): 31 s on 16 vCPUs (AMD EPYC)."]}}